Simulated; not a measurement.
{"formula": "Sr2NbN3", "space_group": "C2/c", "property": "point defect", "of": {"defect": "Sr vacancy", "site": ["Sr", "8f", 0.2414, 0.2017, 0.8578]}, "method": {"name": "HSE06 supercell at one k-point, with the atoms held where r²SCAN left them after a search in PBEsol, and corrected for its size", "program": "VASP 6.6.1, with our DFT code for the band gap and the permittivities, and pydefect 0.10.1 for the correction"}, "notes": ["Only the nearest neighbours are listed, so longer bonds may be left out.", "The remaining notes are on the crystal's structure and ground state.", "The gap in r²SCAN is typically 20 to 30% too narrow, by our tests."], "caution": "Some of these results are doubtful; see the notes after them.", "values": {"host_band_gap_eV": 3.36, "stable_charges": [0, -2], "further_charges_may_be_stable": true, "transition_levels": [{"charges": "0/-2", "above_valence_band_eV": 1.17, "below_conduction_band_eV": 2.19}]}, "structure": {"cell": {"a": 6.022, "b": 11.237, "c": 12.567, "beta": 92.53}, "sites": [["Sr", "8f", 0.2301, 0.1157, 0.4227], ["Sr", "8f", 0.2414, 0.2017, 0.8578], ["Nb", "8f", 0.2333, 0.4987, 0.3368], ["N", "4e", 0, 0.5874, 0.25], ["N", "4e", 0, 0.998, 0.25], ["N", "8f", 0.1669, 0.338, 0.3749], ["N", "8f", 0.2097, 0.0929, 0.0406]], "relaxed_in": "r²SCAN", "starting_structure": "a calculated one from the Materials Project"}, "ground_state": {"method": "r²SCAN", "program": "our DFT code", "energy_above_hull_meV_per_atom": 0, "magnetic_order": "none"}, "notes_on_the_results": {"notes": ["Charges from +4 to −2 were calculated, in a supercell of 72 atoms whose images lie 10.6 Å apart. There, at one mean-value k-point, away from Γ, VASP relaxed 34 defect structures with PBEsol, and then, with r²SCAN, the best at each charge that the defect held. A relaxation stops, often at its first step in the second functional, once it is predicted to gain under 4 meV more in the first or 8 meV in the second, and that gain is counted. One that runs out of steps may have up to 50 meV left. The size correction (after Kumagai and Oba) uses a static permittivity of 13.2 to 16.3 by axis. Of two sites it is on the one that is lowest at a charge of −2, by 0.42 eV in PBEsol. Its other charges were started only there, and on another site its levels may differ.", "VASP then ran HSE06 on three of the defect's structures and on the perfect cell, with the atoms held. Those are the states that were stable in r²SCAN or might become so, and the hybrid hasn't tested any other charge. The valence-band top is the perfect cell's highest level, moved by r²SCAN's step from its k-point to the true top, and the gap of 3.4 eV is HSE06's by our DFT code.", "As the Fermi level rises through the gap, the defect's charge goes from 0 to −2. (0/−2) lies 1.17 eV above the valence-band top and 2.19 eV below the conduction-band bottom. It takes more than one electron at once (negative U), and there the charge −1 lies 0.45 eV higher. No positive state was found to be stable in the gap.", "Counting from the valence-band top, the study from r²SCAN's energies, in the same gap, has (0/−2) at 1.13 eV.", "At a charge of −2, its 6 nearest N (at first 2.60 to 3.06 Å away) move by 0.1 to 0.6 Å outwards. At a charge of 0, one N atom nearby moves 1.0 Å away from the site, and then has 1 N at 1.55 Å, while 2 other N atoms move 0.7 to 0.9 Å.", "At a charge of −1, HSE06 leaves a force of 1.0 eV/Å, net of any in the perfect cell, on an atom of a localised state that misses being stable by 0.45 eV, so that state might gain up to some tenths of an eV by relaxing.", "At a charge of +4 and 0 at least one starting structure didn't settle, or rearranged the whole cell, and is left out. At a charge of 0 or above, the vacancy's holes can bond the anions around it in many ways. So further starting structures brought those anions together, or moved one towards the empty site. The most promising new structures, if any, were also relaxed in r²SCAN, and count where it finds them clearly lower. A still lower one isn't ruled out. At a charge of +1, r²SCAN's own state would be stable. It is left out, since this method can't put a further hole's energy on the same footing as the trapped first one's, so the defect may well turn positive.", "The study in r²SCAN has these doubts, which the hybrid hasn't tested. With the Fermi level at the valence-band top, Nb on Sr's site and a distant vacancy of Nb together cost 6.3 eV less, so there this vacancy may turn into such a pair.", "HSE06 often makes so wide a gap too narrow, by a few tenths of an eV or, in the widest, by over 2 eV, so levels may lie further from one edge or both than is given, and one just inside the true gap may be missed.", "The remaining notes are on the crystal's structure and ground state.", "Learned potentials relaxed some other structures of this formula and put them higher, and DFT didn't calculate them, so one may still be lower."], "on_the_method": {"known_error": "This sort of defect wasn't checked systematically, but donors' levels deeper than 0.1 eV were 0.3 eV from measured ones on average, and anion vacancies' 0.5 eV."}}, "run_times": {"this_property": ["Our DFT code, r²SCAN single point (24 atoms, 24 k-points): 12 s on 4 vCPUs (AMD EPYC).", "Our DFT code, HSE06 single point with band energies (24 atoms, 24 k-points, bands at 6 k-points): 3.8 min on 16 vCPUs (AMD EPYC).", "Our DFT code, r²SCAN single point with band energies (24 atoms, 50 k-points, bands at 4 k-points): 10 s on 16 vCPUs (AMD EPYC).", "Our DFT code, r²SCAN DFPT Γ-point phonons, permittivity and Born charges with their ground state (24 atoms, 40 k-points, further k-points of its own for the field's response): 2.0 min on 16 vCPUs (AMD EPYC).", "pydefect, finite-size charge corrections, 35 runs: 2 to 4 s each on 4 vCPUs (AMD EPYC), summing to 94 s.", "Its runs, timed or not, include those on the perfect crystal, and the semilocal search for the defect's structures."]}}